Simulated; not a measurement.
{"material": "amorphous Sb₃₆Ge₁₉Te₂₈S₁₇", "nominal_atomic_percent": {"Ge": 19.0, "S": 17.0, "Sb": 36.0, "Te": 28.0}, "how_its_cells_were_made": "A learned potential (a NEP) cooled 6 melts of about 100 atoms (starting temperature 1200 K) at 0.7 K/ps, under 0.3 GPa, and another, PET-MAD, annealed them. VASP, in r²SCAN+rVV10 without spin, then relaxed each glass's atoms and volume at 0 K. The melts were cooled under a load, which was chosen to bring six trial glasses near their measured densities. So fast a quench leaves more disorder than a real glass has, and the composition may really crystallise or unmix.", "cell": "Number 6 of 6. One cell's values scatter about the glass's.", "atoms_in_the_cell": {"Ge": 19, "S": 17, "Sb": 36, "Te": 28}, "structure": {"method": "A learned potential's quench, last relaxed in r²SCAN+rVV10 by our DFT code.", "cubic_cell_side_angstrom": 14.592, "positions_angstrom": {"Ge": [[5.09, 6.69, 5.12], [14.04, 4.92, 6.78], [1.11, 6.58, 5.82], [12.63, 12.07, 3.6], [8.07, 2.36, 5.56], [8.96, 10.93, 8.47], [1.32, 10.98, 1.89], [7.62, 10.11, 0.2], [5.61, 2.01, 12.33], [2.87, 3.48, 6.95], [9.03, 14.01, 3.93], [2.93, 6.18, 4.06], [0.03, 6.19, 12.0], [2.02, 4.29, 14.36], [2.18, 12.09, 3.98], [3.65, 0.87, 5.92], [7.21, 13.74, 6.96], [4.63, 7.11, 7.51], [1.35, 4.29, 10.86]], "S": [[3.19, 12.58, 11.17], [11.41, 7.13, 6.05], [0.79, 2.88, 12.72], [2.78, 10.56, 0.25], [7.7, 12.76, 8.93], [12.45, 1.9, 5.03], [0.45, 8.94, 2.22], [7.29, 0.75, 3.3], [0.04, 5.7, 14.28], [0.57, 3.01, 7.1], [13.46, 5.67, 8.82], [2.59, 5.94, 7.58], [9.89, 6.79, 9.4], [4.87, 8.95, 11.04], [9.17, 14.58, 6.18], [5.99, 8.53, 0.05], [7.44, 9.22, 8.52]], "Sb": [[7.31, 5.56, 0.75], [7.22, 8.29, 10.83], [12.02, 7.63, 8.39], [0.25, 11.09, 12.3], [10.34, 13.45, 11.69], [8.58, 6.31, 7.37], [13.05, 14.39, 12.02], [12.51, 12.46, 8.06], [13.23, 8.48, 14.08], [8.14, 11.45, 4.03], [3.76, 2.03, 10.43], [1.72, 8.32, 12.24], [12.33, 11.17, 13.66], [11.6, 0.66, 8.06], [11.81, 4.65, 5.3], [8.52, 6.29, 3.3], [3.04, 14.56, 0.01], [1.81, 0.65, 12.04], [10.41, 3.23, 10.86], [5.8, 11.92, 5.66], [0.08, 9.07, 6.17], [4.43, 13.63, 3.83], [4.51, 13.95, 9.57], [13.13, 9.26, 3.72], [11.32, 0.35, 2.9], [14.54, 12.87, 10.07], [4.13, 9.57, 8.8], [4.45, 9.29, 1.85], [11.1, 7.21, 1.08], [8.59, 2.95, 0.2], [9.3, 0.78, 9.82], [4.67, 12.53, 13.24], [7.35, 0.23, 0.8], [11.08, 11.14, 10.13], [12.66, 4.18, 0.9], [0.04, 2.33, 4.0]], "Te": [[0.07, 13.35, 4.85], [6.22, 11.95, 1.55], [8.26, 10.64, 12.32], [3.36, 5.57, 12.3], [6.49, 4.55, 4.43], [6.23, 5.63, 8.97], [2.65, 9.9, 5.37], [11.04, 2.33, 13.47], [14.14, 1.8, 1.19], [4.66, 2.24, 0.21], [6.77, 14.22, 12.27], [9.31, 6.53, 13.6], [1.49, 8.94, 9.49], [9.68, 3.68, 7.41], [12.2, 7.25, 11.77], [2.39, 13.9, 7.73], [14.03, 5.16, 3.31], [3.16, 3.6, 4.22], [7.45, 3.84, 12.03], [6.74, 8.39, 4.03], [13.09, 1.97, 10.14], [3.31, 6.62, 1.55], [9.94, 13.66, 0.68], [9.75, 9.59, 1.8], [13.82, 12.47, 1.18], [5.98, 1.45, 7.29], [10.04, 10.82, 6.12], [10.21, 3.03, 2.59]]}}, "density": {"method": "The volume that VASP's r²SCAN+rVV10 gave after the learned potential's quench.", "known_error": "It was about 4% under the measured density in 32 chalcogenide glasses and films.", "g_per_cm3": 5.28}, "thermal_conductivity": {"method": "Calculated by the harmonic theory of Allen and Feldman, in r²SCAN+rVV10 without spin, by our plane-wave PAW DFT code. That relaxed the cell's atoms again at its volume, to 0.003 eV/Å, and found its force constants by perturbation theory, at 300 eV and Γ. They were interpolated to 4×4×4 wavevectors, with the long-ranged forces of the Born charges. A mode's diffusivity sums its couplings to the others by the heat flux, and we gave that sum's delta function a Gaussian's standard deviation of 0.37 meV, which is four spacings of the lower half of the modes. The modes have Bose–Einstein statistics, and the structure is frozen at every temperature. Anharmonicity, the long free paths of sound waves, any electrons' heat and a film's interfaces are left out.", "known_error": "It usually reads low, and it failed its check on changes. For about 35 chalcogenide glasses and films at room temperature, it gave a median of about 0.75 of the measured value, and 0.6 to 1.15 for eight in ten. Most bulk selenides read about 0.7, as did Ge₂Sb₂Te₅, the best-measured film, while one laboratory's films and two Te-rich glasses mostly read high. It followed the changes among bulk Ge–Ga–Se glasses, but among like tellurides it did worse than assuming none. Other temperatures are unchecked, and many such glasses soften or crystallise below 600 K.", "at_300_k_w_per_m_k": 0.143, "along_x_y_and_z_at_300_k_w_per_m_k": [0.142, 0.147, 0.14], "by_temperature_w_per_m_k": {"100 K": 0.131, "150 K": 0.138, "200 K": 0.141, "250 K": 0.142, "300 K": 0.143, "400 K": 0.144, "500 K": 0.144, "600 K": 0.144}}, "dielectric_response": {"method": "Perturbation theory in r²SCAN+rVV10 by our DFT code, on one shifted k-point, with the ions' part from the harmonic modes at Γ. One soft mode can dominate that part in a cell.", "known_error": "These weren't checked against measurements, and defect levels in a quenched cell's gap can inflate them. In 99 chalcogenide cells the electronic constant was a median 6% above that of a method in VASP, and the static one 9%. In this cell, the program warned that the k-points may be too few for this response.", "electronic_dielectric_constant": 17.7, "static_dielectric_constant": 36.2, "mean_born_charges_e": {"Ge": 1.93, "S": -2.74, "Sb": 1.75, "Te": -1.9}}, "run_times": ["r²SCAN+rVV10 relaxation, perturbation theory with a field and Allen–Feldman sums in our DFT code (100 atoms): 985 s on 16 vCPUs (AMD EPYC)."]}